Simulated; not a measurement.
{"formula": "Co4RhIr", "space_group": "Immm", "property": "electric field gradients and quadrupole couplings", "method": {"name": "r²SCAN", "program": "dft", "known_error": "These runs use the DFT code's usual PAW data, as the ground state did."}, "notes": ["The gradients are for atoms at rest. Vzz is the tensor's principal value of largest size. A coupling is the size of eQVzz/h, for the isotope's tabulated quadrupole moment Q (Stone, IAEA, INDC(NDS)-0833, 2021).", "Spin–orbit coupling is left out, which can move the gradients at and beside Ir. In our tests it moved some heavy elements' by next to nothing, and Bi's in Bi₂Se₃ by over half.", "The gradients are those of the magnetic state, whose order, uneven filling of the orbitals or slight distortion can give a site a gradient or an asymmetry that the structure's symmetry forbids. Where it makes a site's atoms differ, the largest is given. An NQR line leaves out the hyperfine field of that order, which would split it.", "The remaining notes are on the crystal's structure and ground state.", "r²SCAN puts the magnetic metals Cr, Fe and Co too low in energy beside many of their compounds, so one that has been made can seem unstable, most of all where that element is among its competing phases.", "The magnetic orders were compared without spin–orbit coupling, which is strong on Rh and Ir, and can change which is lowest.", "r²SCAN can give a metal moments that are too large, or that the real one lacks, and can choose the wrong order."], "caution": "Some of these results are doubtful; see the notes after them.", "values": {"sites": {"Co": {"Vzz_1e21_V_per_m2": 4.03, "asymmetry": 0.0, "isotope": "59Co", "quadrupole_coupling_size_MHz": 40.9, "highest_NQR_line_MHz": 8.77}, "Rh": {"Vzz_1e21_V_per_m2": -2.63, "asymmetry": 0.01}, "Ir": {"Vzz_1e21_V_per_m2": -4.21, "asymmetry": 0.09, "Vzz_axis": "along b (towards a neighbouring Rh)", "isotope": "191Ir", "quadrupole_coupling_size_MHz": 83.0, "highest_NQR_line_MHz": 41.6}}}, "structure": {"cell": {"a": 4.045, "b": 5.149, "c": 7.002}, "sites": [["Co", "8l", 0, 0.2493, 0.3333], ["Rh", "2a", 0, 0, 0], ["Ir", "2d", 0.5, 0, 0.5]], "relaxed_in": "r²SCAN", "starting_structure": "a calculated one from the Alexandria database"}, "ground_state": {"method": "r²SCAN", "program": "dft", "energy_above_hull_meV_per_atom": 40, "magnetic_order": "ferromagnetic"}, "notes_on_the_results": {"notes": ["By Löwdin's projections in the DFT code, Ir's d orbitals hold 8.13 electrons, and dxy + dx²−y² − (dxz + dyz)/2 − dz² is +0.08, with z along the axis of Vzz. These counts move charge from anions to cations, so they compare only between sites with like neighbours, and to about 0.03 electron. A positive imbalance makes Vzz more positive, but uneven p orbitals, which aren't counted, often outweigh it.", "The gradient at Ir is less sure than the known error says.", "At Co and Rh, a coarser mesh of k-points may change the gradient by up to a quarter, or by 0.04 × 10²¹ V/m² where it is small."]}, "run_times": {"this_property": ["r²SCAN single point with electric field gradients (6 atoms, 5,120 k-points, spin-polarised): 86 s on 16 vCPUs (Intel Xeon).", "r²SCAN single point with electric field gradients on a coarser k-mesh as a check (6 atoms, 3,072 k-points, spin-polarised): 75 s on 16 vCPUs (Intel Xeon).", "r²SCAN single point (6 atoms, 1,152 k-points, spin-polarised): 88 s on 4 vCPUs (Intel Xeon).", "Together these used 49 vCPU-minutes."]}}